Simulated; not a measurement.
{"formula": "Hf3Mn2Rh", "space_group": "P4/mmm", "property": "magnetic ground state among collinear orders", "method": {"name": "r²SCAN", "program": "dft", "known_error": "On metals of V to Ni other than oxides and halides in our tests, it told rightly whether a magnet has a net moment or is an antiferromagnet in 82 of 96, made strong magnets' net moments 14% too large on average, and gave moments to 13 of 22 that have no magnetic order. Its competing phases and elements may have used any of our builds. Put on one zero, their energies agreed within 0.13 meV per atom in nine of ten, but about one magnetic run in fifty ended in another state."}, "notes": ["The moments are spins alone, and a site's is that within a sphere whose radius is about 0.4 of its atom's shortest bond.", "A label such as Hf1 counts that element's sites, in the structure's order.", "The values with spin–orbit coupling rest on a further run, with no atom moved and the spins started along c. All the others leave it out.", "Moments that are too large can reverse the polarisation's sign, as they do in iron.", "In our tests r²SCAN made most magnetic metals' net moments too large, a few by over half. A weak moment can be several times too large, and even a large one may not be real."], "caution": "Some of these results are doubtful; see the notes after them.", "values": {"magnetic_order": "ferromagnetic", "kind_of_order_is_decided_in_this_method": false, "net_moment_μB_per_formula_unit": 0.69, "magnetisation_T": 0.083, "site_moments_μB": {"Hf1": -0.16, "Hf2": -0.1, "Mn": 0.67}, "spin_polarisation_at_fermi_level_percent": -64, "with_spin_orbit": {"sizes_of_spin_moments_μB": {"Hf": 0.12, "Mn": 0.7}, "net_spin_moment_μB_per_formula_unit": 0.73}, "without_it_on_the_same_k_points": {"sizes_of_spin_moments_μB": {"Hf": 0.12, "Mn": 0.7}, "net_spin_moment_μB_per_formula_unit": 0.73}, "list_of_orders": [{"order": "parallel spins", "energy_meV_per_magnetic_atom": 0}, {"order": "spins opposed in none of the Mn–Mn pairs at 3.18 Å, none at 3.21 Å and 1/5 at 6.36 Å", "energy_meV_per_magnetic_atom": 2.7}, {"order": "spins opposed in none of the Mn–Mn pairs at 3.18 Å, all at 3.21 Å and none at 6.36 Å (0.5 μB on Mn)", "energy_meV_per_magnetic_atom": 16.9}, {"order": "spins opposed in none of the Mn–Mn pairs at 3.18 Å, all at 3.21 Å and 1/5 at 6.36 Å (0.4 μB on Mn)", "energy_meV_per_magnetic_atom": 19.1}]}, "structure": {"cell": {"a": 3.18, "c": 9.552}, "sites": [["Hf", "1a", 0, 0, 0], ["Hf", "2g", 0, 0, 0.3238], ["Mn", "2h", 0.5, 0.5, 0.1678], ["Rh", "1d", 0.5, 0.5, 0.5]], "relaxed_in": "r²SCAN", "starting_structure": "a calculated one from the Alexandria database"}, "ground_state": {"method": "r²SCAN", "program": "dft", "energy_above_hull_meV_per_atom": 77}, "notes_on_the_results": {"notes": ["By their coarse meshes of k-points, the list's energies can be several meV off.", "The polarisation is averaged over about 0.1 eV, and is negative since it favours the minority spin.", "The magnetic order is undecided, since the lowest states are too close to rank with confidence. One of them has opposed spins and no net moment, and the values are for another.", "This is the lowest state found from 19 collinear starts. The list's distances and energies, per Mn, are from rougher runs with fewer k-points, on the structure relaxed from parallel spins. With the two compared states relaxed and with the full k-points, the best other state lies 2.7 meV per Mn higher. The list leaves out further states, from +19.8 up."]}}